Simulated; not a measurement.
{"step": "CCHCHCHCCH2CH2CHO* + O* → CCHCHCHCCH2CH2CO* + OH*", "face": "Rh(111)", "about": "Part of a network of reactions for the thermal atomic layer deposition of Rh on itself. The slab was cut from the crystal at rev-vdW-DF2's lattice (a = 3.811 Å), and is 6.6 Å thick, with its lowest 50% of atoms held. In rev-vdW-DF2's tests of this slab with Cl, CO and an adatom, a finer k-mesh than the energies' moved an energy of adsorption by up to 0.01 eV (0.6%), a wider cell (where the site was the same) by 0.04 eV (2.1%), and more held layers by 0.06 eV (3.0%), where the percentages are of those energies' mean size. The clean slab has no moment in rev-vdW-DF2, but r²SCAN+rVV10 has a magnetic state that is 3 meV an atom lower, which isn't used.", "method": "Plane-wave PAW DFT in our DFT code. rev-vdW-DF2 made the structures and vibrations, from starts that learned potentials proposed, and r²SCAN+rVV10, optB88-vdW and RPBE are single points on those structures. optB88-vdW is close kin to rev-vdW-DF2, so their agreement shows little, and RPBE has no dispersion, so it binds large fragments too weakly. A star marks what is adsorbed. Each fragment is alone in its cell on a clean face, where a film that grows is crowded and rough. Energies are electronic, with no zero-point energy unless they say so. The slab is Rh100, with its lowest 50 atoms held, in a cell of 1.57 nm² by 22.5 Å, with a dipole correction. Its k-mesh is 2×2 shifted for structures and 3×3 for energies, which are extrapolated from a Gaussian smearing of 0.2 eV. Each energy had a search for lower electronic states. rev-vdW-DF2's also tested for a magnet, and the other methods have spin only where it found one. Wavenumbers are with the slab held still, so by the reduced mass the stretch of a bond to one of its atoms is too low, by up to about half where that atom is much the lighter. Reactants and products are each at their lowest found, and apart, from runs that aren't among those timed here. Atoms count as bonded within 1.22 times the sum of their covalent radii plus 0.1 Å, and hollows of different stacking aren't told apart.", "search": "The learned potential PET-MAD began 18 scans and 40 guesses with the bonds half made, and refined the lowest, which it also tried at 24 other places. Another learned potential climbed from 32 copies of the lowest tops. DFT tried 2 of the lowest paths, and a lower one may exist. Moves between sites and conformers are taken to be faster than the step. One calculator jumped between all these structures, which is the likely cause of any warning on its trajectory's energy.", "known_errors": ["Against 15 barriers of small molecules on Ru, Rh, Ir and NiAl, derived from measurements (three are those of functionals that match molecular beams, one of them RPBE), the mean absolute error was 0.41 eV (46% of the mean size) in rev-vdW-DF2, 0.50 (55%) in r²SCAN+rVV10, 0.35 (39%) in optB88-vdW and 0.16 (18%) in RPBE. On average rev-vdW-DF2 put the 7 from the gas 0.56 eV (77%) too low, the 5 splittings on the surface 0.29 eV (31%) too low and the 3 recombinations 0.28 eV (22%) too high. In rev-vdW-DF2, 29 differences between them of over 0.2 eV (0.87 on average) were 58% off, and 86% had the right sign. So rev-vdW-DF2 missed our pass mark (0.2 eV and 25%, with differences under 50% off and 85% right in sign). RPBE met it. Trends between faces are barely tested. No measured case had a halogen, a precursor or a large ligand, or was on Mo or a silicide.", "A random 162 steps were searched again on PET-MAD alone, about three times as hard and from another seed. In rev-vdW-DF2 its top was over 0.1 eV lower (about 14% of a typical barrier) in 24, and that much higher in 11. Only 10 of the lower ones were converged saddles that lead to the products, and those were at most 0.5 eV lower.", "As a test of the program alone, VASP made r²SCAN+rVV10 single points on the same structures for 1099 steps of smaller fragments without spin. Its barriers differed from our DFT code's by a mean 0.004 eV (0.6% of their mean size), and by at most 0.03."], "outcome": "The top is a saddle that was converged on DFT's forces, with a negative curvature along its mode. DFT relaxations from its two sides gave the structures before and after it. Those could stop at 0.05 eV/Å, so either may be a shelf and no true minimum.", "top_above_the_reactants_eV": {"rev-vdW-DF2": 0.95, "r²SCAN+rVV10": 1.12, "optB88-vdW": 0.97, "RPBE": 0.9, "range": "0.22 eV, 22% of their mean size (0.17 eV without RPBE)"}, "reaction_energy_eV": {"rev-vdW-DF2": -0.37, "r²SCAN+rVV10": -0.44, "optB88-vdW": -0.37, "RPBE": -0.46, "range": "0.09 eV, 22% of their mean size (0.07 eV without RPBE)", "signs": "agree"}, "rates": {"about": "By transition-state theory, at kT/h over the highest in free energy of the top and the two sides, with no tunnelling, diffusion or count of equivalent paths. Where two fragments meet, a constant is per site, and is to be multiplied by both coverages. The adsorbate's atoms vibrate harmonically on a rigid slab, with imaginary modes and those under 50 cm⁻¹ raised to that, which understates the entropy of what is loosely bound.", "°C": [200, 300, 400], "forward": {"rev-vdW-DF2_zero_point_change_to_the_top_eV": -0.15, "rev-vdW-DF2_prefactor_over_the_top_at_300_°C_per_s": "1.5e+13", "log10_rate_constant_per_s": {"rev-vdW-DF2": [4.6, 6.2, 7.3], "r²SCAN+rVV10": [2.8, 4.6, 6.0], "optB88-vdW": [4.3, 5.9, 7.1], "RPBE": [5.1, 6.6, 7.6], "range": [2.3, 2.0, 1.6], "range_without_RPBE": [1.8, 1.6, 1.3]}}, "backward": {"rev-vdW-DF2_zero_point_change_to_the_top_eV": -0.14, "rev-vdW-DF2_prefactor_over_the_top_at_300_°C_per_s": "2.7e+12", "log10_rate_constant_per_s": {"rev-vdW-DF2": [-0.1, 2.1, 3.6], "r²SCAN+rVV10": [-2.7, 0.0, 1.8], "optB88-vdW": [-0.4, 1.9, 3.5], "RPBE": [-0.5, 1.8, 3.4], "range": [2.6, 2.1, 1.8], "range_without_RPBE": [2.6, 2.1, 1.8]}}}, "in_rev-vdW-DF2": {"apart": {"CCHCHCHCCH2CH2CHO*": "C to 3 Rh; C to 1 Rh (×4); C to 2 Rh; O to 2 Rh", "O*": "O to 3 Rh", "CCHCHCHCCH2CH2CO*": "C to 3 Rh; C to 1 Rh (×4); C to 2 Rh; O to 1 Rh", "OH*": "O to 3 Rh"}, "along_the_path": {"before": {"eV_against_the_top_on_the_structures_mesh": -0.75, "parting_C15–H16_Å": 1.11, "forming_H16–O18_Å": 2.42, "bonded": "C to 3 Rh; C to 1 Rh (×4); C to 2 Rh; O to 1 Rh; O to 3 Rh"}, "top": {"eV_against_the_top_on_the_structures_mesh": 0.0, "parting_C15–H16_Å": 1.3, "forming_H16–O18_Å": 1.39, "bonded": "C to 3 Rh; C to 1 Rh (×4); C to 2 Rh; O to 1 Rh; O to 2 Rh"}, "after": {"eV_against_the_top_on_the_structures_mesh": -1.16, "parting_C15–H16_Å": 2.78, "forming_H16–O18_Å": 0.98, "bonded": "C to 3 Rh; C to 1 Rh (×3); C to 2 Rh (×2); O to 1 Rh; O to 2 Rh"}}, "at_the_top": {"bonds_to_the_slab_Å": {"C1–Rh(s)": [1.97, 1.97, 2.05], "C2–Rh(s)": [2.16], "C4–Rh(s)": [2.32], "C6–Rh(s)": [2.12], "C8–Rh(s)": [2.06, 2.1], "C15–Rh(s)": [2.05], "O17–Rh(s)": [2.04], "O18–Rh(s)": [2.01, 2.02]}, "own_bonds_Å": {"C1–C2": 1.43, "C2–C4": 1.46, "C4–C6": 1.43, "C6–C8": 1.47, "C8–C9": 1.53, "C9–C12": 1.52, "C12–C15": 1.51, "C15–H16": 1.3, "C15–O17": 1.3}, "bader_charge_e": -1.35, "bader_charges_e": {"C1": -0.33, "C2": -0.06, "C4": -0.06, "C6": -0.07, "C8": -0.18, "C9": 0.05, "C12": 0.04, "C15": 0.47, "O17": -0.98, "O18": -0.79}, "work_function_eV": {"clean": 5.42, "with_it": 4.81}, "d_band_centre_of_the_bonded_atoms_when_clean_eV": -1.77, "largest_move_of_a_slab_atom_Å": 0.21, "wavenumbers_cm-1": "1220i 116 123 161 189 218 277 282 303 314 321 366 384 406 432 463 487 503 530 541 595 620 748 770 780 811 871 882 916 930 970 1031 1048 1093 1131 1142 1153 1214 1224 1276 1296 1302 1317 1330 1375 1380 1401 2889 2900 2934 2941 2979 3042 3060", "structure_Å": "C1 0.00 0.00 1.28; C2 1.13 -0.33 2.09; H3 1.13 -1.22 2.73; C4 2.22 0.63 2.25; H5 3.11 0.26 2.77; C6 2.08 2.04 2.10; H7 2.82 2.65 2.65; C8 0.81 2.70 1.77; C9 0.02 3.09 3.02; H10 0.72 3.08 3.87; H11 -0.70 2.28 3.21; C12 -0.70 4.43 3.04; H13 -1.17 4.58 4.03; H14 0.01 5.26 2.88; C15 -1.78 4.56 1.99; H16 -2.56 3.52 1.88; O17 -2.44 5.68 2.02; O18 -3.58 2.65 1.55; Rh(s) -1.40 -0.80 0.14; Rh(s) 1.36 -0.87 0.01; Rh(s) -0.05 1.63 0.17; Rh(s) 2.73 1.49 0.16; Rh(s) 1.31 3.88 0.16; Rh(s) -1.37 3.95 0.07; Rh(s) -2.75 6.22 0.08; Rh(s) -2.79 1.56 0.07; Rh(s) -4.17 3.83 0.02"}}, "notes": ["Whatever has over nine atoms other than H is in a wider cell than the rest. Each energy is taken against its own cell's clean slab."], "run_times": ["a search for a fragment's poses with the learned potential PET-MAD (117 atoms): 1,145 s on 16 vCPUs (Intel Xeon).", "a search for a step's saddles with the learned potential PET-MAD (118 atoms): 2,856 s on 16 vCPUs (AMD EPYC).", "rev-vdW-DF2 search for a saddle and its ends in our DFT code, with the learned potential PET-MAD choosing the steps, 2 runs (118 atoms): 826 to 1,488 s each on 16 vCPUs (AMD EPYC, Intel Xeon).", "rev-vdW-DF2 relaxation of a slab in our DFT code (100 atoms): 59 s on 16 vCPUs (AMD EPYC).", "rev-vdW-DF2 single point on a slab in our DFT code, with a search for lower electronic states, 3 runs (100 to 118 atoms): 47 to 1,175 s each on 16 vCPUs (AMD EPYC).", "r²SCAN+rVV10 single point on a slab in our DFT code, with a search for lower electronic states, 2 runs (100 to 118 atoms): 399 to 443 s each on 16 vCPUs (AMD EPYC).", "optB88-vdW single point on a slab in our DFT code, with a search for lower electronic states, 2 runs (100 to 118 atoms): 106 to 120 s each on 16 vCPUs (AMD EPYC).", "RPBE single point on a slab in our DFT code, with a search for lower electronic states, 2 runs (100 to 118 atoms): 94 to 125 s each on 16 vCPUs (AMD EPYC).", "searches for saddles and their ends with a learned potential, and not DFT (118 atoms): 14 s on one shared H100.", "rev-vdW-DF2 force constants of an adsorbate by finite differences in our DFT code, 3 runs (118 atoms): 1,144 to 1,659 s each on 16 vCPUs (AMD EPYC)."]}